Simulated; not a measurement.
{"formula": "ZnSnSb0.75P1.25", "space_group": "I-42d", "property": "random alloy", "of": {"alloy": "ZnSn(Sb1-xPx)2", "x": 0.625}, "method": {"name": "r²SCAN+rVV10 on a special quasirandom cell of 96 atoms, at 0 K and without the entropy of mixing; the gap is HSE06's without spin–orbit coupling, self-consistent on one k-point, plus what a dense mesh adds in the end members, and with degenerate band edges averaged", "program": "The DFT code, and icet 4.0 for the arrangement", "known_error": "In our tests on 14 alloys of tetrahedral semiconductors, the gap (with spin–orbit coupling, where that was calculated) was on average 0.2 eV narrower than the measured one (mostly at low temperature); and outside the nitrides the bowing was on average 0.1 eV off, and usually too small."}, "notes": ["A point with no name holds a band edge of an end member, and in the alloy may lie on a valley's slope.", "The distances are means over each shared site's 4 nearest atoms.", "Coordinates of k are in the reciprocal axes of the conventional cell."], "caution": "Some of these results are doubtful; see the notes after them.", "values": {"band_gap_eV": 0.9, "band_gap_with_spin_orbit_eV": 0.79, "gap_type": "direct", "valence_top_at": "Γ", "conduction_bottom_at": "Γ", "gaps_to_the_conduction_edge_at_other_points_eV": {"zone-boundary point k = (0.5, 0.5, 0)": 1.2, "near k = (0, 0, 0.69)": 1.43, "zone-boundary point k = (0, 0, 1)": 1.46}, "bowing_at_this_x_eV": 1.72, "bowing_with_spin_orbit_eV": 1.8, "end_members_gaps_in_this_structure_eV": {"ZnSnSb2": 0.58, "ZnSnP2": 1.73}, "mixing_energy_meV_per_atom": 40.1, "interaction_parameter_eV_per_shared_site": 0.342, "formation_energy_eV_per_atom": -0.157, "density_g_per_cm3": 5.15, "volume_Å3_per_atom": 25.34, "volume_above_vegards_law_percent": -0.2, "mean_nearest_neighbour_distances_Å": {"Zn–Sb": 2.61, "Zn–P": 2.39, "Sn–Sb": 2.77, "Sn–P": 2.55}}, "structure": {"cell": {"a": 5.87, "c": 11.765}, "sites": [["Zn", "4a", 0, 0, 0], ["Sn", "4b", 0, 0, 0.5], [{"Sb": 0.375, "P": 0.625}, "8d", 0.2253, 0.25, 0.125]], "relaxed_in": "r²SCAN+rVV10", "starting_structure": "one between the relaxed ZnSnSb2 and ZnSnP2, both begun in the structure of ZnSnSb2, which is a calculated one from the Materials Project"}, "ground_state": {"method": "r²SCAN+rVV10", "program": "dft", "energy_above_hull_meV_per_atom": 40}, "notes_on_the_results": {"notes": ["The valence top is the mean of levels that lie up to 0.18 eV apart in this cell.", "The gap with spin–orbit coupling is HSE06's, less the 0.11 eV that the coupling takes from r²SCAN+rVV10's gap in this cell.", "The structure is the supercell's average, in ZnSnSb2's symmetry, and the atoms lie up to 0.41 Å from its sites. A learned potential took the relaxation's first steps, and DFT finished it.", "The formation energy is relative to hcp Zn, grey Sn, rhombohedral Sb and black P (measured enthalpies usually start from red P or else from white P, which lies higher)."]}, "run_times": {"this_property": ["r²SCAN+rVV10 single point, 6 runs (8 atoms): from 6 s (75 k-points, light settings) to 13 s (6×6×6 k-mesh) on 4 vCPUs (AMD EPYC), summing to 54 s.", "r²SCAN+rVV10 relaxation (8 atoms, 75 k-points, 5 steps): 12 s on 4 vCPUs (AMD EPYC).", "r²SCAN+rVV10 single point with band energies, 4 runs (8 atoms, 5×5×5 k-mesh): from 10 s (bands at 10 k-points) to 19 s (bands at 61 k-points) on 4 vCPUs (AMD EPYC), summing to 50 s.", "r²SCAN+rVV10+SOC single point with band energies (8 atoms, 75 k-points, bands at 8 k-points): 11 s on 16 vCPUs (AMD EPYC).", "r²SCAN+rVV10+SOC single point with density of states (8 atoms, 75 k-points, 600-point k-mesh for the density of states): 2.5 min on 4 vCPUs (Intel Xeon 6975P-C).", "The learned potential PET-MAD, first guess at the structure, which DFT may not use (8 atoms): 8 s on 4 vCPUs (AMD EPYC).", "r²SCAN+rVV10 single point, 4 runs (8 atoms): from 10 s (75 k-points, spin-polarised) to 18 s (96 k-points) on 4 vCPUs (AMD EPYC), summing to 51 s.", "r²SCAN+rVV10 relaxation (8 atoms, 75 k-points, 5 steps): 12 s on 4 vCPUs (AMD EPYC).", "r²SCAN+rVV10 relaxation (96 atoms, 2×2×2 k-mesh, 5 steps): 2.1 min on 16 vCPUs (AMD EPYC).", "r²SCAN+rVV10 single point with band energies, 4 runs (8 atoms): from 5 s (75 k-points, bands at 16 k-points) to 11 s (12 k-points, bands at 4 k-points) on 4 vCPUs (AMD EPYC), summing to 36 s.", "r²SCAN+rVV10 single point with band energies (96 atoms, 1 k-point, bands at 5 k-points): 35 s on 16 vCPUs (AMD EPYC).", "The learned potential PET-MAD, relaxations of the shaken end members, with the choice of their supercell (96 atoms): 1.7 min on 4 vCPUs (AMD EPYC).", "HSE06 single point with band energies, 4 runs (8 atoms, bands at 4 k-points): from 14 s to 25 s (both of those: 12 k-points) on 16 vCPUs (AMD EPYC), summing to 80 s.", "icet and the learned potential PET-MAD, search for a special quasirandom structure, and its relaxation to start DFT from (96 atoms): 71 s on 4 vCPUs (AMD EPYC).", "r²SCAN+rVV10+SOC single point with band energies, 2 runs (8 atoms, 12 k-points, bands at 4 k-points): 18 to 32 s each on 4 vCPUs (AMD EPYC).", "r²SCAN+rVV10+SOC single point with band energies (96 atoms, 1 k-point, bands at 1 k-point): 76 s on 16 vCPUs (AMD EPYC).", "HSE06 single point with unfolded bands (96 atoms, 1 k-point, bands at 4 k-points): 31 min on 32 vCPUs (AMD EPYC).", "Together these used 19 vCPU-hours.", "Of these, the runs added for a random alloy's supercell (methods run: r²SCAN+rVV10, a learned potential, HSE06, r²SCAN+rVV10+SOC) used 19 vCPU-hours.", "A calculation may also rest on runs that weren't added for it.", "Its runs, timed or not, include those on its pure end members."]}}